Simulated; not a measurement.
{"formula": "C15H17N3O4", "space_group": "P-1", "property": "spin–orbit splittings at the band edges", "method": {"name": "r²SCAN with spin–orbit coupling", "program": "dft", "known_error": "In our tests on 11 semiconductors with no atom heavier than tellurium, r²SCAN's split-off energies were typically 5% under the measured ones (in Carrier and Wei, arXiv:cond-mat/0403409), while its gaps are usually too narrow, and its spin splittings have had only one test against measurement (Sakano et al., arXiv:1205.3005)."}, "notes": ["The bands, and so the gap, were made self-consistent with spin–orbit coupling, with no atom moved.", "The crystal has an inversion, which with time reversal keeps every level twofold, so no band's spins are split.", "Coordinates of k are in the reciprocal axes of the conventional cell.", "The remaining notes are on the crystal's structure and ground state.", "In a crystal of molecules, the gap in r²SCAN+rVV10 was typically 35 to 45% narrower than by G₀W₀ in our tests."], "values": {"r²SCAN_gap_without_the_coupling_eV": 2.71, "r²SCAN_gap_with_the_coupling_eV": 2.71, "valence_top_at": "near k = (0.46, −0.33, 0.5)", "conduction_bottom_at": "zone-boundary point k = (0, 0.5, 0)", "valence_spin_splitting_meV": 0, "valence_spin_splitting_coefficient_α_eV_Å": 0, "conduction_spin_splitting_meV": 0, "conduction_spin_splitting_coefficient_α_eV_Å": 0}, "structure": {"cell": {"a": 4.835, "b": 10.979, "c": 13.434, "alpha": 94.09, "beta": 89.06, "gamma": 97.84}, "sites": [["C", "2i", 0.0207, 0.3497, 0.3978], ["C", "2i", 0.027, 0.1304, 0.3962], ["C", "2i", 0.0415, 0.3864, 0.1383], ["C", "2i", 0.0724, 0.769, 0.6416], ["C", "2i", 0.1022, 0.7503, 0.2999], ["C", "2i", 0.1956, 0.7482, 0.9884], ["C", "2i", 0.2141, 0.3674, 0.4745], ["C", "2i", 0.2231, 0.1486, 0.4717], ["C", "2i", 0.2261, 0.8631, 0.0418], ["C", "2i", 0.3256, 0.79, 0.3722], ["C", "2i", 0.3225, 0.2678, 0.5118], ["C", "2i", 0.3184, 0.0785, 0.1617], ["C", "2i", 0.4271, 0.8798, 0.1156], ["C", "2i", 0.4638, 0.7075, 0.412], ["C", "2i", 0.472, 0.3165, 0.919], ["H", "2i", 0.0442, 0.9622, 0.6351], ["H", "2i", 0.0537, 0.5712, 0.6316], ["H", "2i", 0.0959, 0.4593, 0.0876], ["H", "2i", 0.1432, 0.5965, 0.818], ["H", "2i", 0.0964, 0.9312, 0.0256], ["H", "2i", 0.1779, 0.184, 0.7777], ["H", "2i", 0.0996, 0.0447, 0.1763], ["H", "2i", 0.2216, 0.7839, 0.7021], ["H", "2i", 0.2143, 0.3818, 0.1879], ["H", "2i", 0.1938, 0.3894, 0.8373], ["H", "2i", 0.2835, 0.4597, 0.5065], ["H", "2i", 0.3004, 0.0697, 0.5001], ["H", "2i", 0.3518, 0.4893, 0.935], ["H", "2i", 0.344, 0.1113, 0.087], ["H", "2i", 0.3668, 0.8881, 0.3922], ["H", "2i", 0.39, 0.1528, 0.2168], ["H", "2i", 0.4066, 0.6114, 0.3858], ["O", "2i", 0.0057, 0.7318, 0.9159], ["O", "2i", 0.022, 0.1569, 0.7267], ["O", "2i", 0.0353, 0.6426, 0.2679], ["O", "2i", 0.5108, 0.0163, 0.8263], ["N", "2i", 0.3269, 0.4054, 0.8965], ["N", "2i", 0.3427, 0.6586, 0.0054], ["N", "2i", 0.4213, 0.2083, 0.8643]], "relaxed_in": "r²SCAN+rVV10", "starting_structure": "a measured one from the Crystallography Open Database"}, "ground_state": {"method": "r²SCAN+rVV10", "program": "dft", "energy_above_hull_meV_per_atom": 193, "magnetic_order": "none"}, "notes_on_the_results": {"notes": ["Without the coupling, neither edge is a threefold level that lies clear of the other bands, so no split-off energy is given.", "The remaining notes are on the crystal's structure and ground state.", "Its volume ends 9% smaller than in the measured structure from which it began. The calculation leaves out thermal and zero-point expansion."]}, "run_times": {"this_property": ["r²SCAN single point, 2 runs (78 atoms): 14 s (16 k-points) and 49 s (64 k-points) on 16 vCPUs (Intel Xeon).", "r²SCAN single point with band energies, 2 runs (78 atoms, 16 k-points): 40 s (bands at 67 k-points) and 72 s (bands at 73 k-points) on 16 vCPUs (Intel Xeon).", "r²SCAN+SOC single point with band energies (78 atoms, 16 k-points, with a search for the band edges over many further k-points): 34 s on 16 vCPUs (Intel Xeon).", "Together these used 56 vCPU-minutes."]}}